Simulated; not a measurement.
{"formula": "Ni2FeAl", "space_group": "I4/mmm", "property": "magnetic ground state among collinear orders", "method": {"name": "r²SCAN", "program": "dft", "known_error": "On metals of V to Ni other than oxides and halides in our tests, it told rightly whether a magnet has a net moment or is an antiferromagnet in 82 of 96, made strong magnets' net moments 14% too large on average, and gave moments to 13 of 22 that have no magnetic order. Its competing phases and elements may have used any of our builds. Put on one zero, their energies agreed within 0.13 meV per atom in nine of ten, but about one magnetic run in fifty ended in another state."}, "notes": ["The moments are spins alone, and a site's is that within a sphere whose radius is about 0.4 of its atom's shortest bond.", "Moments that are too large can reverse the polarisation's sign, as they do in iron.", "r²SCAN puts the magnetic metals Cr, Fe and Co too low in energy beside many of their compounds, so one that has been made can seem unstable, most of all where that element is among its competing phases.", "In our tests r²SCAN made most magnetic metals' net moments too large, a few by over half. A weak moment can be several times too large, and even a large one may not be real."], "caution": "Some of these results are doubtful; see the notes after them.", "values": {"magnetic_order": "ferromagnetic", "kind_of_order_is_decided_in_this_method": true, "net_moment_μB_per_formula_unit": 3.97, "magnetisation_T": 1.0, "site_moments_μB": {"Ni": 0.52, "Fe": 3.08, "Al": -0.03}, "spin_polarisation_at_fermi_level_percent": -68, "list_of_orders": [{"order": "parallel spins", "energy_meV_per_magnetic_atom": 0}, {"order": "spins opposed in half of the Fe–Fe pairs at 3.86 Å, 1/4 at 4.15 Å and none at 6.25 Å", "energy_meV_per_magnetic_atom": 12.7}, {"order": "spins opposed in half of the Fe–Fe pairs at 3.86 Å, half at 4.15 Å and none at 6.25 Å", "energy_meV_per_magnetic_atom": 29}, {"order": "spins opposed in none of the Fe–Fe pairs at 3.86 Å, half at 4.15 Å and all at 6.25 Å", "energy_meV_per_magnetic_atom": 31}, {"order": "spins opposed in all of the Fe–Fe pairs at 3.86 Å, half at 4.15 Å and none at 6.25 Å", "energy_meV_per_magnetic_atom": 33}]}, "structure": {"cell": {"a": 3.884, "c": 6.16}, "sites": [["Ni", "4d", 0, 0.5, 0.25], ["Fe", "2a", 0, 0, 0], ["Al", "2b", 0, 0, 0.5]], "relaxed_in": "r²SCAN", "starting_structure": "a calculated one from the Alexandria database"}, "ground_state": {"method": "r²SCAN", "program": "dft", "energy_above_hull_meV_per_atom": 48}, "notes_on_the_results": {"notes": ["By their coarse meshes of k-points, the list's energies can be several meV off.", "The polarisation is averaged over about 0.1 eV, and is negative since it favours the minority spin.", "The crystal's relaxation moved far from the starting structure.", "This is the lowest state found from 14 collinear starts. The list's distances and energies, per Ni or Fe atom, are from rougher runs with fewer k-points, on the structure relaxed from parallel spins. With the two compared states relaxed and with the full k-points, the best other state of short period (spins opposed in half of the pairs at 3.86 Å, half at 4.15 Å and all at 6.25 Å) lies 14.9 meV per Ni or Fe atom higher. An order that turns over less often, as with two layers up and two down, or unevenly, as with one spin in four, lies closer to parallel spins, at +6.9 meV per Ni or Fe atom with the full k-points, but isn't counted as the best other state. The list leaves out further states, from +32 up.", "The best other state, which lay at +32 meV per Ni or Fe atom in the rougher runs, has relaxed into a structure that differs from the ground state's by a strain of up to 7.6% and shifts of up to 0.06 Å. A start with parallel spins that is relaxed from there reaches no clearly lower form."]}}